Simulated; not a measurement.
{"formula": "ScZr4N4", "space_group": "I4/m", "property": "plasma frequency and Fermi velocity", "method": {"name": "r²SCAN", "program": "The DFT code and BoltzTraP2 26.3.1", "known_error": "In our tests on 28 metals, its plasma frequencies missed the measured ones by 13% in the median and were mostly too high, most of all in the magnets Fe and FeSn, at 1.7 and 2.6 times the measured."}, "notes": ["BoltzTraP2 interpolated the bands from 644 irreducible k-points. The sums over the Fermi surface are at 300 K, without spin–orbit coupling. The plasma frequency is Drude's, unscreened. All electrons are taken to have one mean free path λ, which isn't calculated. Correlations that make electrons heavier are left out."], "structure": {"cell": {"a": 7.266, "c": 4.57}, "sites": [["Sc", "2a", 0, 0, 0], ["Zr", "8h", 0.1879, 0.3891, 0], ["N", "8h", 0.0992, 0.7013, 0]], "relaxed_in": "r²SCAN", "starting_structure": "a calculated one from the Alexandria database"}, "values": {"plasma_frequency_eV": 3.99, "rms_fermi_velocity_1e5_m_per_s": 4.65, "resistivity_times_mean_free_path_1e-16_ohm_m2": 15.8, "lowest_plasma_frequency_eV": 3.53, "highest_plasma_frequency_eV": 4.77, "resistivity_times_mean_free_path_along_best_axis_1e-16_ohm_m2": 12.7, "resistivity_times_mean_free_path_along_worst_axis_1e-16_ohm_m2": 18.1}, "ground_state": {"method": "r²SCAN", "program": "dft", "energy_above_hull_meV_per_atom": 45, "magnetic_order": "none"}, "notes_on_the_results": {"notes": ["The plasma frequency is 3.53 eV in the ab plane and 4.77 along c, with a root mean square of 3.99.", "The resistivity times λ is 18.1 × 10⁻¹⁶ Ω m² in the ab plane and 12.7 along c, with a harmonic mean of 15.8."]}, "run_times": {"this_property": ["r²SCAN single point with band energies (9 atoms, 360 k-points, bands at 94 k-points): 11 s on 4 vCPUs (AMD EPYC).", "r²SCAN single point with band energies, 4 runs (9 atoms, 360 k-points): from 8 s (bands at 282 k-points) to 13 s (bands at 644 k-points) on 16 vCPUs (AMD EPYC), summing to 41 s.", "BoltzTraP2, band interpolation and Boltzmann transport, 3 runs (9 atoms, 5 bands): from 5 s (94 irreducible k-points) to 5 s (644 irreducible k-points) on 4 vCPUs (AMD EPYC), summing to 15 s.", "Together these used 13 vCPU-minutes."]}}